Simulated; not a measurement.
{"molecule": "CF4", "what": "How carbon tetrafluoride ionises, takes up an electron and breaks into ions, in the gas", "formula": "CF4", "about": "Each species is calculated as one molecule in vacuum, in its lowest form found. Molecules are chosen to fill series, and some have never been made.", "series": ["The ions of straight perfluoroalkanes, in the gas", "The ions of the trifluoromethyl compounds CF3X, in the gas", "The ions of MF4, in the gas", "The ions of CF3X, in the gas", "The ions of CX4, in the gas", "The ions of CH₄₋ₙFₙ, in the gas", "The ions of CFₙ, in the gas", "The ions of CF₄₋ₙClₙ, in the gas", "The ions of CF₄₋ₙBrₙ, in the gas", "The ions of CF₄₋ₙIₙ, in the gas", "Ions by the loss of F from straight perfluoroalkanes, in the gas", "Ions by the loss of F from the trifluoromethyl compounds CF3X, in the gas", "Ions by the loss of all but CF3 from the trifluoromethyl compounds CF3X, in the gas", "Ions by the loss of F from MF4, in the gas", "Ions by the loss of F from CF3X, in the gas", "Ions by the loss of X from CF3X, in the gas", "Ions by the loss of X from CX4, in the gas", "Ions by the loss of F from CH₄₋ₙFₙ, in the gas", "Ions by the loss of F from CFₙ, in the gas", "Ions by the loss of F from CF₄₋ₙClₙ, in the gas", "Ions by the loss of F from CF₄₋ₙBrₙ, in the gas", "Ions by the loss of F from CF₄₋ₙIₙ, in the gas"], "method": {"program": "PySCF 2.15.1, with density fitting. Our own code converges most of its orbitals, by direct minimisation, moves the atoms, and does some of its sums in a faster order.", "structures": "Relaxed in ωB97X-D3(BJ) and def2-TZVP (def2-SVP on C and H past 12 atoms), with core potentials beyond Kr, and with diffuse s and p functions for an anion. Differences of its forces gave the harmonic vibrations. Hirshfeld's charges and spins rest on spherical, spin-restricted Hartree–Fock atoms in their ground configurations, with fractional fillings.", "search": "A neutral's shapes, conformers and spins were searched with the learned potential OrbMol-v2, and then with DFT. Each ion was relaxed in its likely spins, first in def2-SVP, from the neutral's structure, from forms that the potential proposed and, with up to 8 atoms, from stretched and bent ones. It's the lowest form that any start reached, even if its bonds changed. Other isomers weren't searched for, and may lie lower.", "energies": "Differences of single points on those structures, with all electrons and scalar relativity (X2C), in x2c-TZVPPall with diffuse s, p and d functions (on H, x2c-TZVPall with a diffuse s). Each electronic state is the lowest found in ωB97X-D3(BJ), and the other methods start from it. Open shells are unrestricted, and so is a singlet where that was found to lower it. The main method is ωB97M-V, whose VV10 term is added after convergence, and B2GP-PLYP is a double hybrid. Each species has the spin that is lowest in ωB97M-V, unless all three other functionals put another lower. PBE0, and r²SCAN more so, tend to spread a hole or an extra electron too widely, which makes such ions too stable. An anion counts only if it holds its electron, in ωB97M-V and at its own structure, since the energy of one that doesn't depends on the basis.", "CCSD(T)": "On BHandHLYP's determinant of the same state, in x2c-QZVPPall with diffuse s to f functions (on H, x2c-TZVPPall with diffuse s and p). The empty orbitals are cut to the natural ones with fillings over about 10⁻⁴, and MP2 adds the rest. The valence is correlated, with the outer core of groups 1 to 12 and the filled d shell of groups 13 and 14. It isn't extrapolated to a complete basis.", "shared_terms": "Every method's value includes the same spin–orbit shift, from two-component X2C with Boettger's screening, in a split-valence basis, with 30% exact and 70% non-collinear Slater exchange, whose spin part is scaled where a transition metal's spin would otherwise change. In tests that scaling itself lowered a state by up to 0.14 eV (2% of an ionisation energy), and which states had it isn't recorded. The shift can also miss much of a degenerate level's lowering, which matters most in small radicals of heavy metals. Adiabatic values and thresholds are for 0 K, with the same unscaled zero-point energies. Vertical ones have none. An affinity is positive where the anion lies below the neutral.", "neutrals_whose_search_was_refined_in_PBE0-D3(BJ)_in_dft": ["CF4", "CF3"]}, "checks_against_measurements": ["On 58 measured vertical ionisation energies of main-group molecules (all closed-shell, and mostly halides, hydrides and organics), ωB97M-V is off by a mean of 0.14 eV (1.3%), which passes the limit of 3% that was set beforehand, as do its trends. Its mean signed error is -0.7%, and its largest is 0.64 eV. Its differences between related molecules are 8% off, and 123 of the 123 that are clearly not zero have the right sign. The other methods' mean errors are PBE0-D3(BJ) 2.6% on 58, r²SCAN-D4 3.9% on 58, B2GP-PLYP-D3(BJ) 1.5% on 58, CCSD(T) 0.8% on 57.", "On 34 measured adiabatic ionisation energies of main-group molecules (mostly small hydrides, halides and alkyls, and none of Ga, In, Sn or Zn), ωB97M-V is off by a mean of 0.16 eV (1.6%), which passes the limit of 3% that was set beforehand, as do its trends. It had no case like this one, so this counts as unchecked.", "On 16 measured thresholds of dissociative ionisation (of halomethanes, three hydrides and three carbonyls), ωB97M-V is off by a mean of 0.25 eV (2.1%), which passes the limit of 3% that was set beforehand, as do its trends. Its mean signed error is -2.1%, and its largest is 0.86 eV. Its differences between related molecules are 8% off, and 20 of the 21 that are clearly not zero have the right sign. The other methods' mean errors are PBE0-D3(BJ) 0.8% on 16, r²SCAN-D4 2.1% on 16, B2GP-PLYP-D3(BJ) 4.0% on 16, CCSD(T) 1.0% on 14.", "Vertical affinities and the other thresholds have no check of their own."], "check_of_the_search": "120 of these molecules, of up to 25 atoms, were drawn at random and calculated again from other starts, with twice the search. Of 63 main-group ones, 59 kept their ionisation energies and adiabatic affinity within 0.05 eV (about 0.5% of an ionisation energy), and in 1 a value changed by over 0.2 eV or only one search found the ion. Of 57 with a transition metal, 54 kept their ionisation energies and adiabatic affinity within 0.05 eV (about 0.5% of an ionisation energy), and in none a value changed by over 0.2 eV or only one search found the ion.", "check_in_a_second_code": "Psi4 1.11 repeated ωB97M-V's single points for 56 small molecules drawn at random, from its own first guess and with no search for the electronic state. Of 99 adiabatic ionisation energies and affinities, 88 agree within 0.02 eV (about 0.2% of an ionisation energy, or 1% of an affinity), and 9 differ by over 0.1 eV. In 8 of those Psi4's total energies are the higher, as they would be if it stopped in a higher state. The median difference is 0.3 meV. ", "doubts": ["Some of these results are doubtful; see the notes after them."], "ionisation": {"vertical_ionisation_energy": {"eV": {"ωB97M-V": 15.8, "PBE0-D3(BJ)": 15.52, "r²SCAN-D4": 14.95, "B2GP-PLYP-D3(BJ)": 15.97, "CCSD(T)": 16.35}, "agreement": "They agree on its sign, and span 1.40 eV (9% of ωB97M-V's).", "of_which_eV": {"spin–orbit": -0.01}}, "adiabatic_ionisation_energy": {"the_ion_is": "loosely held pieces", "eV": {"ωB97M-V": 14.34, "PBE0-D3(BJ)": 14.32, "r²SCAN-D4": 14.31, "B2GP-PLYP-D3(BJ)": 14.34, "CCSD(T)": 14.43}, "agreement": "They agree on its sign, and span 0.12 eV (1% of ωB97M-V's).", "of_which_eV": {"zero-point": -0.06, "spin–orbit": 0.0}}, "the_ion's_relaxation_from_the_neutral's_structure_in_ωB97M-V_eV": -1.41, "the_orbital_that_is_emptied_in_ωB97M-V": {"percent_on": {"F 2p": 100}, "rms_radius_Å": 1.5, "without_that_electron_it_is_a": "doublet"}, "notes": ["CF4⁺ has 1 stretched or broken C–F bond (2.55 Å). Without the long bond, its pieces are CF3 (Hirshfeld charge +0.92) and F (Hirshfeld charge +0.08).", "A spectrum is unlikely to show the adiabatic value, since that form is so unlike the neutral, and a barrier may lie between them.", "In the search's def2-SVP, the lowest form with the neutral's bonds is a doublet 0.9 eV higher, which may not be a minimum."]}, "attachment": {"notes": ["At the neutral's structure, CF4⁻ isn't bound in these calculations, so no vertical affinity is given.", "No form of CF4⁻ was found that holds its electron and lies less than 1 eV above CF4, in ωB97X-D3(BJ) and without zero-point energy."]}, "breaking": {"a_threshold_is": "The least energy that an electron has to bring, for two parts at rest in their lowest forms. An ion can appear later than that, since no barrier or rate of breaking is calculated, and attachment happens only at the molecule's resonances, which aren't calculated either. A negative threshold means that the step gives out energy. To break a bond into neutrals or an ion pair, an electron usually has to excite the molecule first, which can take several eV more than the energy given. Only the breaks that are listed were calculated, and another, such as one within a ligand or the loss of H2 or HX, may need less.", "breaks": [{"parts": [{"species": "CF3", "name": "trifluoromethyl radical", "spins": {"CF3": "doublet", "CF3⁺": "singlet", "CF3⁻": "singlet"}, "in_ωB97M-V_eV": {"adiabatic ionisation energy": 8.91, "adiabatic electron affinity": 1.84}}, {"species": "F", "name": "fluorine atom", "spins": {"F": "doublet", "F⁺": "triplet", "F⁻": "singlet"}, "in_ωB97M-V_eV": {"adiabatic ionisation energy": 17.43, "adiabatic electron affinity": 3.34}}], "thresholds": [{"bond dissociation energy at 0 K": "CF4 → CF3 + F", "eV": {"ωB97M-V": 5.6, "PBE0-D3(BJ)": 5.4, "r²SCAN-D4": 5.39, "B2GP-PLYP-D3(BJ)": 5.43, "CCSD(T)": 5.56}, "agreement": "They agree on its sign, and span 0.21 eV (4% of ωB97M-V's).", "of_which_eV": {"zero-point": -0.13, "spin–orbit": 0.0}}, {"dissociative ionisation": "e⁻ + CF4 → CF3⁺ + F + 2 e⁻", "eV": {"ωB97M-V": 14.51, "PBE0-D3(BJ)": 14.48, "r²SCAN-D4": 14.51, "B2GP-PLYP-D3(BJ)": 14.5, "CCSD(T)": 14.6}, "agreement": "They agree on its sign, and span 0.12 eV (1% of ωB97M-V's).", "of_which_eV": {"zero-point": -0.07, "spin–orbit": 0.0}, "dissociation_energy_of_CF4⁺_into_these_in_ωB97M-V_eV": 0.17}, {"dissociative ionisation": "e⁻ + CF4 → CF3 + F⁺ + 2 e⁻", "eV": {"ωB97M-V": 23.03, "PBE0-D3(BJ)": 22.83, "r²SCAN-D4": 22.92, "B2GP-PLYP-D3(BJ)": 22.8, "CCSD(T)": 22.89}, "agreement": "They agree on its sign, and span 0.23 eV (1% of ωB97M-V's).", "of_which_eV": {"zero-point": -0.13, "spin–orbit": 0.0}, "dissociation_energy_of_CF4⁺_into_these_in_ωB97M-V_eV": 8.69}, {"dissociative attachment": "e⁻ + CF4 → CF3⁻ + F", "eV": {"ωB97M-V": 3.76, "PBE0-D3(BJ)": 3.9, "r²SCAN-D4": 3.89, "B2GP-PLYP-D3(BJ)": 3.77, "CCSD(T)": 3.8}, "agreement": "They agree on its sign, and span 0.14 eV (4% of ωB97M-V's).", "of_which_eV": {"zero-point": -0.21, "spin–orbit": 0.0}}, {"dissociative attachment": "e⁻ + CF4 → CF3 + F⁻", "eV": {"ωB97M-V": 2.26, "PBE0-D3(BJ)": 2.18, "r²SCAN-D4": 2.11, "B2GP-PLYP-D3(BJ)": 2.07, "CCSD(T)": 2.22}, "agreement": "They agree on its sign, and span 0.19 eV (8% of ωB97M-V's).", "of_which_eV": {"zero-point": -0.13, "spin–orbit": 0.0}}, {"ion pair": "e⁻ + CF4 → CF3⁺ + F⁻ + e⁻", "eV": {"ωB97M-V": 11.17, "PBE0-D3(BJ)": 11.26, "r²SCAN-D4": 11.23, "B2GP-PLYP-D3(BJ)": 11.14, "CCSD(T)": 11.25}, "agreement": "They agree on its sign, and span 0.12 eV (1% of ωB97M-V's).", "of_which_eV": {"zero-point": -0.07, "spin–orbit": 0.0}}]}], "notes": ["In ωB97M-V the lowest dissociative ionisation here is e⁻ + CF4 → CF3⁺ + F + 2 e⁻, at 14.51 eV. It's the lowest in the other methods too.", "In ωB97M-V the lowest dissociative attachment here is e⁻ + CF4 → CF3 + F⁻, at 2.26 eV. It's the lowest in the other methods too."]}, "structures": [{"species": "CF4", "spin": "singlet", "in_ωB97X-D3(BJ)": {"parts": [{"part": "C", "count": 1, "Hirshfeld_charge_e": 0.29}, {"part": "F", "count": 4, "distances_Å": {"C–F": 1.324}, "Hirshfeld_charge_e": -0.07}], "angles_degrees": {"F–C–F": [109]}, "zero_point_energy_eV": 0.467, "harmonic_wavenumbers_cm⁻¹": "430 432 627 628 628 918 1288 1289 1289", "atoms_Å": "C 0.000 0.000 0.000; F 0.032 0.921 0.951; F -0.320 -1.171 0.530; F -0.903 0.335 -0.909; F 1.191 -0.085 -0.572"}}, {"species": "CF4⁺", "spin": "doublet", "⟨S²⟩_in_ωB97M-V": 0.75, "starts_relaxed": {"by the learned potential": 20, "by DFT": 8}, "in_ωB97X-D3(BJ)": {"parts": [{"part": "C", "count": 1, "Hirshfeld_charge_e": 0.52, "Hirshfeld_spin": 0.0}, {"part": "F", "count": 3, "distances_Å": {"C–F": 1.236}, "Hirshfeld_charge_e": 0.13, "Hirshfeld_spin": 0.0}, {"part": "F", "count": 1, "distances_Å": {"C–F": 2.549}, "Hirshfeld_charge_e": 0.08, "Hirshfeld_spin": 1.0}], "angles_degrees": {"F–C–F": [90, 91, 92, 120]}, "zero_point_energy_eV": 0.409, "harmonic_wavenumbers_cm⁻¹": "70 90 112 587 587 772 1059 1654 1672", "atoms_Å": "C 0.000 0.000 0.000; F -0.196 1.017 0.675; F -0.630 -1.034 0.245; F -1.759 0.765 -1.678; F 0.868 0.000 -0.880"}}], "notes_on_the_results": {"doubts": ["ωB97M-V's vertical ionisation energy is 0.40 eV (2%) below the measured value that our check had for this molecule. CCSD(T) is within 0.16 eV of it.", "ωB97M-V is 0.56 eV from CCSD(T) for the vertical ionisation energy, so the main value is unsure."]}, "run_times": ["ωB97X-D3(BJ) relaxations of a neutral species, with its vibrations, and its single points in four functionals and with spin–orbit coupling, and its ions at that structure, its Hartree–Fock orbitals and its dipole in small fields, in PySCF, 3 runs (1 to 5 atoms): 14 to 156 s each on 4 vCPUs (AMD EPYC).", "CCSD(T) in a quadruple-zeta basis, in PySCF, 6 runs (4 to 5 atoms): 17 to 226 s each on 8 vCPUs (AMD EPYC, Intel Xeon).", "search over the ions' shapes, conformers and spins, with the learned potential OrbMol-v2, 2 runs (4 to 5 atoms): 17 s each on 4 vCPUs (AMD EPYC).", "ωB97X-D3(BJ) relaxations of a cation, with its vibrations, and its single points in four functionals and with spin–orbit coupling, in PySCF, 3 runs (1 to 5 atoms): 10 to 393 s each on 4 vCPUs (AMD EPYC).", "ωB97X-D3(BJ) relaxations of an anion, in PySCF (5 atoms): 205 s on 4 vCPUs (AMD EPYC).", "ωB97X-D3(BJ) relaxations of an anion, with its vibrations, and its single points in four functionals and with spin–orbit coupling, in PySCF, 2 runs (1 to 4 atoms): 13 to 121 s each on 4 vCPUs (AMD EPYC).", "CCSD(T) in a quadruple-zeta basis, in PySCF, 3 runs (1 atoms): 7 to 8 s each on 4 vCPUs (AMD EPYC)."]}